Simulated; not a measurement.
{"formula": "CoPdSb", "space_group": "P4/nmm", "property": "relaxed structure and formation energy", "method": {"name": "r²SCAN", "program": "dft", "known_error": "On compounds other than oxides and halides in our tests, it missed measured formation enthalpies by 0.06 eV per atom and volumes by 1.6% on average. Its competing phases and elements may have used any of our builds. Put on one zero, their energies agreed within 0.13 meV per atom in nine of ten, but about one magnetic run in fifty ended in another state."}, "notes": ["A learned potential took the relaxation's first steps, and DFT finished it. No distortion of lower symmetry was looked for, except any that an order of spins or orbitals brings, so the crystal may be unstable against one.", "The values with spin–orbit coupling rest on a further run, with no atom moved. All the others leave it out.", "The hull is built from a list of measured and predicted phases of these elements, in the same method. Most of those were relaxed by a learned potential and then loosely by DFT, which in a few left the potential's cell as it was.", "In our tests the cohesive energies of 22 transition metals missed by 0.4 eV per atom on average, and a compound carries its elements' errors in proportion.", "The states at the Fermi level are averaged over about 0.1 eV.", "Our list of phases has no other structure of this formula, so none was compared.", "r²SCAN puts the magnetic metals Cr, Fe and Co too low in energy beside many of their compounds, so one that has been made can seem unstable, most of all where that element is among its competing phases. In our tests, the formation energies of CoSb, Co₂P, Zr₂Co, HfCo₂, FeGe, FeSi and Cr₃Si lay about 0.1 to 0.2 eV per atom above measured ones, but those of Pt's alloys with Cr or Fe (CrPt₃, FePt, FePt₃ and Fe₃Pt) lay about as far below."], "values": {"formation_energy_eV_per_atom": -0.104, "energy_above_hull_meV_per_atom": 183, "cohesive_energy_eV_per_atom": 3.89, "band_gap_eV": 0.0, "states_at_fermi_level_per_eV_per_atom": 0.23, "unenhanced_sommerfeld_coefficient_mJ_per_K2_per_mol_of_atoms": 0.54, "density_g_per_cm3": 9.95, "volume_Å3_per_atom": 15.97, "magnetic_order": "none", "formation_energy_with_spin_orbit_eV_per_atom": -0.098, "band_gap_with_spin_orbit_eV": 0.0, "states_at_fermi_level_with_spin_orbit_per_eV_per_atom": 0.23, "dimensions_of_bonding": 3, "is_polar": false, "nearest_neighbours_Å": {"Co–Sb": 2.49, "Pd–Sb": 2.64}, "neighbours": {"Co": "4 Sb at 2.49 Å, 4 Co at 2.75 Å and 4 Pd at 2.88 Å [cuboctahedron]", "Pd": "5 Sb (1 at 2.64 and 4 at 2.81 Å) and 4 Co at 2.88 Å", "Sb": "4 Co at 2.49 Å and 5 Pd (1 at 2.64 and 4 at 2.81 Å)"}, "shortest_distances_of_other_pairs_Å": {"Pd–Pd": 3.45, "Sb–Sb": 3.89}, "lowest_mixture_of_other_formulas": [{"formula": "PdSb", "space_group": "P6_3/mmc", "share_of_atoms": 0.667, "formation_energy_eV_per_atom": -0.429, "structure_is_from": "the Materials Project"}, {"formula": "Co", "share_of_atoms": 0.333}], "energy_above_that_mixture_meV_per_atom": 183}, "structure": {"origin_choice": 2, "cell": {"a": 3.894, "c": 6.322}, "sites": [["Co", "2a", 0.75, 0.25, 0], ["Pd", "2c", 0.25, 0.25, 0.3354], ["Sb", "2c", 0.25, 0.25, 0.7537]], "relaxed_in": "r²SCAN", "before_relaxation": {"source": "a calculated one from the Alexandria database", "space_group": "P4/nmm", "origin_choice": 2, "cell": {"a": 3.918, "c": 6.39}, "sites": [["Co", "2a", 0.75, 0.25, 0], ["Pd", "2c", 0.25, 0.25, 0.3372], ["Sb", "2c", 0.25, 0.25, 0.7534]]}}, "notes_on_the_results": {"notes": ["The formation energy is relative to ferromagnetic fcc Co (lower in r²SCAN than its usual form), fcc Pd (ferromagnetic in r²SCAN, unlike the real metal; the moments lower that metal by about 10 meV per Pd atom) and rhombohedral Sb.", "The relaxed crystal is itself among the listed phases, one built by analogy with a form of CoPdP.", "No lower state came from starting with parallel or opposed spins.", "Its electrons could fill whole bands, but these overlap the next by at least 1.28 eV."]}, "run_times": {"relaxation_and_ground_state": ["The learned potential PET-OMat, first guess at the structure, which DFT may not use (6 atoms): 8 s on 4 vCPUs (Intel Xeon).", "r²SCAN single point, 12 runs: from 5 s (6 atoms, 384 k-points, light settings) to 21 s (12 atoms, 200 k-points, spin-polarised, light settings) on 4 vCPUs, summing to 2.2 min.", "r²SCAN single point (12 atoms, 250 k-points, spin-polarised, light settings): 13 s on 16 vCPUs (AMD EPYC).", "r²SCAN relaxation (6 atoms, 384 k-points, 5 steps): 9 s on 4 vCPUs (AMD EPYC).", "r²SCAN single point with band energies (6 atoms, 490 k-points, bands at 209 k-points): 12 s on 4 vCPUs (AMD EPYC).", "r²SCAN single point with density of states (6 atoms, 216 k-points, 1,728-point k-mesh for the density of states): 11 s on 4 vCPUs (AMD EPYC).", "r²SCAN+SOC single point with density of states (6 atoms, 216 k-points, 1,728-point k-mesh for the density of states): 12 s on 16 vCPUs (AMD EPYC).", "Together these used 18 vCPU-minutes."]}}